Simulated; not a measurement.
{"fragment": "CHNH", "formula": "CH2N", "face": "tetragonal MoSi₂(110)", "about": "Part of a network of reactions for the thermal atomic layer deposition of MoSi2 on itself. The slab was cut from the crystal at rev-vdW-DF2's lattice (a = 3.215, c = 7.867 Å), and is 6.8 Å thick, with its lowest 50% of atoms held and Mo and Si outermost. In rev-vdW-DF2 its surface energy is 8% above that of the lowest face that was tried, (112), at chemical potentials midway between those of the film's equilibria with its two neighbouring solids. In rev-vdW-DF2's tests of this slab with Cl, CO and an adatom, a finer k-mesh than the energies' moved an energy of adsorption by up to 0.005 eV (0.2%), a wider cell (where the site was the same) by 0.007 eV (0.3%), and more held layers by 0.04 eV (2.1%), where the percentages are of those energies' mean size. The film is taken to be this form of the crystal, though it may grow in another, or be amorphous.", "method": "Plane-wave PAW DFT. rev-vdW-DF2 made the structures and vibrations, from starts that learned potentials proposed, and r²SCAN+rVV10, optB88-vdW and RPBE are single points on those structures. optB88-vdW is close kin to rev-vdW-DF2, so their agreement shows little, and RPBE has no dispersion, so it binds large fragments too weakly. A star marks what is adsorbed. Each fragment is alone in its cell on a clean face, where a film that grows is crowded and rough. Energies are electronic, with no zero-point energy unless they say so. The slab is Mo28Si56, with its lowest 42 atoms held, in a cell of 1.25 nm² by 22.5 Å, with a dipole correction. Its k-mesh is 2×2 shifted for structures and 3×3 for energies, which are extrapolated from a Gaussian smearing of 0.2 eV. Each energy had a search for lower electronic states. rev-vdW-DF2's also tested for a magnet, and the other methods have spin only where it found one. Free molecules and solids were relaxed in rev-vdW-DF2 too, in cells and meshes of their own, and each method has one cutoff for them and the slab. Atoms count as bonded within 1.22 times the sum of their covalent radii plus 0.1 Å, and hollows of different stacking aren't told apart. Wavenumbers are with the slab held still, so by the reduced mass the stretch of a bond to one of its atoms is too low, by up to about half where that atom is much the lighter.", "search": "The learned potential PET-MAD relaxed 40 starts, which were made by docking it at random sites. It then tried 16 changes to the lowest. Another learned potential relaxed 96 more starts. DFT relaxed 3 of the proposed structures.", "known_errors": ["Against 9 binding energies of H, O and small molecules on Ru, Rh and Ir, derived from measurements, the mean absolute error was 0.33 eV (29% of the mean size) in rev-vdW-DF2, 0.49 (43%) in r²SCAN+rVV10, 0.33 (29%) in optB88-vdW and 0.29 (25%) in RPBE. In rev-vdW-DF2, all of them were too strong. RPBE's error is mostly that of NH₃ and two alkanes, which it binds too weakly or not at all. In rev-vdW-DF2, 7 differences between them of over 0.2 eV (0.61 on average) were 25% off, and 100% had the right sign. So rev-vdW-DF2 missed our pass mark (0.2 eV and 25%, with differences under 50% off and 85% right in sign). Trends between faces are barely tested. No measured case had a halogen, a precursor or a large ligand, or was on Mo or a compound.", "A random 75 early fragments were searched again, about three times as hard and from another seed. In rev-vdW-DF2 that found a state over 0.1 eV lower (3% of a mean formation energy) in 6 of them, by at most 0.8 eV. The larger ones among them had had about 50 to 65 starts on PET-MAD, where later ones have 112."], "formation_energy_eV": {"reaction": "CH4(g) + NH3(g) → CHNH* + 2.5 H2(g)", "rev-vdW-DF2": 0.41, "r²SCAN+rVV10": 0.54, "optB88-vdW": 0.42, "RPBE": 1.3, "range": "0.89 eV, 133% of their mean size (0.13 eV without RPBE)", "signs": "agree"}, "in_rev-vdW-DF2": {"bonded": "C to 1 Mo and 1 Si; N to 1 Mo and 1 Si", "bonds_to_the_slab_Å": {"C1–Si(s)": [1.88], "C1–Mo(s)": [2.22], "N3–Si(s)": [1.86], "N3–Mo(s)": [2.21]}, "own_bonds_Å": {"C1–H2": 1.09, "C1–N3": 1.4, "N3–H4": 1.02}, "bader_charge_e": -1.48, "bader_charges_e": {"C1": -0.5, "H2": 0.06, "N3": -1.42, "H4": 0.39}, "work_function_eV": {"clean": 4.45, "with_it": 4.09}, "d_band_centre_of_the_bonded_atoms_when_clean_eV": -0.11, "largest_move_of_a_slab_atom_Å": 0.27, "wavenumbers_cm-1": "328 352 463 494 601 689 718 1025 1133 1236 3039 3371", "poses_and_their_eV_above_it_on_the_structures_mesh": [["C to 1 Mo and 1 Si; N to 1 Mo and 1 Si", 0.0], ["C to 1 Mo and 1 Si; N to 1 Mo and 1 Si", 0.37], ["C to 1 Mo and 2 Si; N to 1 Mo and 1 Si", 0.4]], "structure_Å": "C1 0.00 0.00 1.49; H2 0.57 0.21 2.40; N3 -1.38 0.24 1.47; H4 -1.86 0.66 2.27; Si(s) 0.49 -1.20 0.13; Mo(s) -0.44 1.56 -0.03; Si(s) -2.27 -0.67 0.11"}, "run_times": ["a search for a fragment's poses with the learned potential PET-MAD (88 atoms): 198 s on 16 vCPUs (AMD EPYC).", "relaxations with a learned potential, and not DFT (88 atoms): 13 s on one shared H100.", "rev-vdW-DF2 relaxation of a slab, 4 runs (84 to 88 atoms): 23 to 135 s each on 16 vCPUs (AMD EPYC).", "rev-vdW-DF2 single point on a slab, with a search for lower electronic states, 3 runs (84 to 88 atoms): 35 to 357 s each on 16 vCPUs (AMD EPYC, Intel Xeon).", "r²SCAN+rVV10 single point on a slab, with a search for lower electronic states, 2 runs (84 to 88 atoms): 98 to 251 s each on 16 vCPUs (AMD EPYC, Intel Xeon).", "optB88-vdW single point on a slab, with a search for lower electronic states, 2 runs (84 to 88 atoms): 63 to 71 s each on 16 vCPUs (AMD EPYC, Intel Xeon).", "RPBE single point on a slab, with a search for lower electronic states, 2 runs (84 to 88 atoms): 33 to 101 s each on 16 vCPUs (AMD EPYC, Intel Xeon).", "rev-vdW-DF2 force constants of an adsorbate by finite differences in the DFT code (88 atoms): 1,118 s on 16 vCPUs (Intel Xeon)."]}